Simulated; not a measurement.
{"formula": "Mn3Co4Ge", "space_group": "I4/mmm", "property": "electric field gradients and quadrupole couplings", "method": {"name": "r²SCAN", "program": "dft", "known_error": "In our tests on 74 crystals, none a known magnet or with a U, 83 quadrupole couplings lay typically 10% from the measured ones, but small ones can be far off, and in four salts with nearly degenerate d orbitals Fe's Mössbauer splittings were mostly 1.6 to 3 times too large."}, "notes": ["The gradients are for atoms at rest. Vzz is the tensor's principal value of largest size. A coupling is the size of eQVzz/h, for the isotope's tabulated quadrupole moment Q (Stone, IAEA, INDC(NDS)-0833, 2021). A site's number counts its element's sites in the structure's order.", "The gradients are those of the magnetic state, whose order, uneven filling of the orbitals or slight distortion can give a site a gradient or an asymmetry that the structure's symmetry forbids. Where it makes a site's atoms differ, the largest is given. An NQR line leaves out the hyperfine field of that order, which would split it.", "The remaining notes are on the crystal's structure and ground state.", "r²SCAN puts the magnetic metals Cr, Fe and Co too low in energy beside many of their compounds, so one that has been made can seem unstable, most of all where that element is among its competing phases.", "r²SCAN can give a metal moments that are too large, or that the real one lacks, and can choose the wrong order.", "r²SCAN's large moments on Mn made several metals' volumes over 5% too large in our tests."], "caution": "Some of these results are doubtful; see the notes after them.", "structure": {"cell": {"a": 4.016, "c": 11.394}, "sites": [["Mn", "2a", 0, 0, 0], ["Mn", "4e", 0, 0, 0.251], ["Co", "8g", 0, 0.5, 0.1255], ["Ge", "2b", 0, 0, 0.5]], "relaxed_in": "r²SCAN", "starting_structure": "a calculated one from the Alexandria database"}, "values": {"sites": {"Mn1": {"Vzz_1e21_V_per_m2": -3.14, "asymmetry": 0.0, "isotope": "55Mn", "quadrupole_coupling_size_MHz": 25.0, "highest_NQR_line_MHz": 7.51}, "Mn2": {"Vzz_1e21_V_per_m2": 1.53, "asymmetry": 0.0, "isotope": "55Mn", "quadrupole_coupling_size_MHz": 12.2, "highest_NQR_line_MHz": 3.67}, "Co": {"Vzz_1e21_V_per_m2": -0.37, "asymmetry": 0.12, "Vzz_axis": "at right angles to c", "isotope": "59Co", "quadrupole_coupling_size_MHz": 3.77, "highest_NQR_line_MHz": 0.807}, "Ge": {"Vzz_1e21_V_per_m2": 0.52, "asymmetry": 0.0, "isotope": "73Ge", "quadrupole_coupling_size_MHz": 2.48, "highest_NQR_line_MHz": 0.413}}}, "ground_state": {"method": "r²SCAN", "program": "dft", "energy_above_hull_meV_per_atom": 37, "magnetic_order": "ferromagnetic"}, "notes_on_the_results": {"notes": ["Among the atoms of Co, Vzz lies along 2 different directions.", "By Löwdin's projections, Co's d orbitals hold 7.92 electrons, and dxy + dx²−y² − (dxz + dyz)/2 − dz² is +0.03, with z along the axis of Vzz. These counts move charge from anions to cations, so they compare only between sites with like neighbours, and to about 0.03 electron. A positive imbalance makes Vzz more positive, but uneven p orbitals, which aren't counted, often outweigh it.", "At Mn1, Mn2 and Ge, a coarser mesh of k-points may change the gradient by up to a quarter, or by 0.04 × 10²¹ V/m² where it is small."]}, "run_times": {"this_property": ["r²SCAN single point with electric field gradients, 2 runs (8 atoms, spin-polarised): 37 s (2,048 k-points) and 49 s (4,000 k-points) on 16 vCPUs (AMD EPYC).", "r²SCAN single point (8 atoms, 864 k-points, spin-polarised): 38 s on 4 vCPUs (AMD EPYC).", "Together these used 25 vCPU-minutes."]}}